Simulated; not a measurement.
{"material": "amorphous Hf₅₂Al₄₈ oxide", "family": "amorphous high-κ oxides", "design": {"base": "Hf", "second": "Al", "second_percent": 48, "third": null, "third_percent": 0, "fourth": null, "fourth_percent": 0, "nitrogen": 0}, "nominal_atomic_percent": {"Al": 17.39, "Hf": 18.84, "O": 63.77}, "method": "One cell of this glass, which learned potentials quenched from the melt and DFT then relaxed. One cell's values scatter about the glass's. Springs kept the hot anions from pairing. So fast a quench leaves more disorder than a real glass has, and the composition may really crystallise or unmix. VASP then calculated the cells in r²SCAN+rVV10 at one k-point, without spin. A learned potential proposes how the ions follow a strain or a field, and directions in which it slides are pinned. That can leave one cell's modulus a fifth too high. The moduli are Voigt's averages, an upper bound. Neighbours are counted within 1.32 times the cation's usual distance to its three nearest anions, and their means are over the cations. The mean bond length averages each kind of bond's median. The formation energy is from the elements' crystals and molecules, with no correction. The electrons' responses are plain r²SCAN's. The spectrum is of independent electrons on a finer mesh, with the empty bands raised by HSE06's shift. Tauc's line is fitted where α is 30,000 to 200,000 per cm, and no gap is given where it ends well below the cells' lowest transitions. The index is at 633 nm, from ε∞ in a finite field, with that spectrum's dispersion.", "check_against_measurements": {"summary": "Against measurements on dense films and bulk glasses of oxides and oxynitrides, this method's mean error, and its root-mean-square error in a change, were: density 1% low and 5% (45 cases); Young's modulus 18% low and 21% (29 cases); index 1% high and 3% (34 cases); dielectric constant κ 3% low and 37% (76 cases); Tauc gap 13% low and 23% (31 cases, and 1 with no value). Over amorphous materials of all sorts, they were 1% high and 2% for 50 bond lengths, and 1% high and 13% for 53 coordination numbers. No formation energy or thermal conductivity was compared.", "properties": {"density": {"bar": "met", "least_change_taken_as_resolved": "12%"}, "Young's modulus": {"bar": "missed, with an error in a change of 21% (23% among films), against a bar of 11% and 64% for predicting no change", "least_change_taken_as_resolved": "26%"}, "refractive index": {"bar": "missed, with an error in a change of 4.1% among films, against a bar of 3.5% and 19% for predicting no change", "least_change_taken_as_resolved": "7%"}, "dielectric constant κ": {"bar": "missed, with an error in a change of 37% (45% among films), against a bar of 15% and 90% for predicting no change", "least_change_taken_as_resolved": "57%"}, "Tauc gap": {"bar": "missed, with an error in a change of 23%, against a bar of 9% and 39% for predicting no change", "least_change_taken_as_resolved": "26%"}, "mean bond length": {"bar": "missed, with an error in a change of 2.7% among films, against a bar of 2% and 22% for predicting no change", "least_change_taken_as_resolved": "4%"}, "mean coordination number": {"bar": "missed, with an error in a change of 13% (15% among films), against a bar of 10% and 69% for predicting no change", "least_change_taken_as_resolved": "17%"}}}, "atoms_in_the_cell": {"Al": 18, "Hf": 19, "O": 65}, "density_g_per_cm3": 7.209, "youngs_modulus_gpa": 163.035, "mean_coordination": 5.676, "mean_bond_length_angstrom": 1.989, "formation_energy_ev_per_atom": -3.513, "static_dielectric_constant": 18.272, "refractive_index": 1.956, "tauc_gap_ev": 5.758, "bulk_modulus_gpa": 151.465, "shear_modulus_gpa": 61.728, "electronic_dielectric_constant": 3.735, "hse06_gap_between_levels_at_gamma_ev": 5.399, "failures": [], "structure_from_the_learned_potential": {"cubic_cell_side_angstrom": 10.446, "positions_angstrom": {"Al": [[5.839, 8.529, 9.327], [1.592, 9.314, 3.297], [8.725, 1.522, 2.949], [3.071, 10.005, 5.734], [0.704, 6.372, 4.372], [10.166, 5.89, 7.171], [5.813, 9.382, 6.712], [2.72, 4.889, 1.143], [6.825, 3.399, 1.415], [2.466, 5.57, 8.734], [0.54, 8.576, 6.951], [8.237, 9.078, 4.757], [8.639, 8.732, 8.453], [0.633, 7.243, 9.916], [6.335, 4.416, 4.444], [3.661, 7.858, 7.674], [10.068, 3.452, 4.832], [5.741, 6.016, 1.739]], "Hf": [[6.8, 6.453, 6.637], [6.721, 8.784, 1.824], [2.506, 2.006, 3.266], [9.494, 7.346, 2.168], [7.913, 3.398, 7.225], [10.175, 3.872, 1.642], [10.411, 0.752, 5.72], [5.67, 0.823, 3.663], [0.36, 2.826, 8.675], [4.653, 0.822, 0.62], [4.735, 2.15, 6.233], [5.108, 3.662, 9.175], [2.606, 0.345, 8.69], [2.673, 4.607, 6.03], [4.131, 7.153, 4.126], [10.389, 10.421, 0.622], [7.361, 0.914, 9.201], [7.851, 5.839, 10.018], [3.149, 7.883, 0.845]], "O": [[6.273, 10.069, 10.418], [7.14, 9.751, 7.936], [8.781, 2.234, 8.731], [0.44, 4.822, 5.541], [3.399, 3.148, 4.892], [0.819, 6.117, 8.555], [9.467, 9.445, 6.376], [0.41, 7.127, 6.018], [2.968, 7.36, 9.294], [3.278, 9.893, 0.035], [0.953, 8.618, 0.694], [7.492, 7.819, 9.546], [2.476, 6.008, 4.464], [5.706, 7.392, 2.984], [10.409, 8.44, 8.632], [3.422, 4.578, 9.922], [9.132, 3.207, 3.406], [0.608, 3.792, 10.336], [9.528, 4.381, 7.882], [7.066, 1.827, 2.41], [8.609, 6.827, 7.509], [3.068, 8.429, 2.902], [5.085, 10.023, 2.151], [4.392, 3.854, 7.258], [6.939, 8.289, 5.836], [9.141, 0.283, 4.15], [9.725, 1.69, 1.503], [4.609, 9.45, 8.207], [6.819, 4.839, 8.319], [1.761, 6.297, 0.695], [3.928, 5.942, 1.957], [7.64, 4.752, 5.655], [4.166, 8.537, 5.733], [6.045, 2.713, 4.783], [5.189, 7.778, 0.431], [10.322, 5.514, 2.922], [1.827, 3.912, 7.739], [1.924, 3.643, 2.162], [4.281, 2.03, 2.187], [5.322, 5.735, 5.156], [3.905, 1.82, 9.368], [8.358, 4.109, 0.783], [3.332, 0.901, 6.86], [6.301, 2.186, 7.792], [8.526, 7.603, 3.856], [6.969, 9.745, 3.625], [7.448, 6.729, 1.422], [1.483, 0.375, 2.4], [1.447, 9.853, 5.022], [9.639, 6.486, 0.211], [5.473, 7.294, 7.891], [0.588, 7.905, 3.384], [2.229, 9.078, 7.322], [3.688, 0.608, 4.346], [5.807, 0.397, 5.747], [0.865, 1.12, 7.464], [1.11, 1.098, 9.879], [9.208, 2.416, 5.997], [5.992, 4.874, 0.279], [3.139, 6.198, 7.147], [8.962, 10.23, 9.614], [8.802, 9.223, 1.605], [0.897, 2.222, 4.569], [6.306, 4.547, 2.72], [6.209, 2.316, 0.005]]}}, "structure_relaxed_by_dft": {"cubic_cell_side_angstrom": 10.424, "positions_angstrom": {"Al": [[5.836, 8.508, 9.315], [1.588, 9.299, 3.309], [8.701, 1.511, 2.933], [3.067, 9.978, 5.726], [0.697, 6.358, 4.369], [10.142, 5.87, 7.154], [5.799, 9.353, 6.695], [2.704, 4.877, 1.153], [6.813, 3.397, 1.397], [2.453, 5.537, 8.708], [0.546, 8.567, 6.927], [8.221, 9.062, 4.738], [8.633, 8.731, 8.423], [0.656, 7.23, 9.88], [6.343, 4.406, 4.422], [3.653, 7.837, 7.67], [10.03, 3.46, 4.815], [5.736, 6.016, 1.712]], "Hf": [[6.777, 6.43, 6.618], [6.723, 8.76, 1.83], [2.498, 2.008, 3.271], [9.497, 7.332, 2.136], [7.886, 3.39, 7.211], [10.146, 3.861, 1.633], [10.377, 0.762, 5.711], [5.65, 0.827, 3.658], [0.35, 2.808, 8.66], [4.648, 0.816, 0.627], [4.728, 2.146, 6.227], [5.088, 3.653, 9.155], [2.61, 0.335, 8.673], [2.668, 4.594, 6.016], [4.125, 7.126, 4.108], [10.375, 10.4, 0.633], [7.34, 0.909, 9.176], [7.851, 5.831, 9.962], [3.142, 7.869, 0.856]], "O": [[6.262, 10.042, 10.4], [7.121, 9.731, 7.915], [8.752, 2.234, 8.708], [0.428, 4.814, 5.546], [3.39, 3.129, 4.876], [0.818, 6.096, 8.526], [9.429, 9.428, 6.377], [0.39, 7.12, 6.0], [2.935, 7.347, 9.283], [3.268, 9.861, 0.045], [0.947, 8.593, 0.704], [7.494, 7.823, 9.535], [2.465, 5.987, 4.458], [5.705, 7.37, 2.977], [10.399, 8.424, 8.61], [3.409, 4.568, 9.907], [9.092, 3.198, 3.395], [0.628, 3.773, 10.314], [9.485, 4.38, 7.891], [7.047, 1.821, 2.386], [8.579, 6.802, 7.515], [3.063, 8.416, 2.911], [5.074, 9.991, 2.147], [4.367, 3.852, 7.245], [6.928, 8.267, 5.816], [9.133, 0.276, 4.132], [9.703, 1.703, 1.489], [4.597, 9.432, 8.2], [6.781, 4.834, 8.278], [1.752, 6.285, 0.714], [3.923, 5.925, 1.969], [7.649, 4.751, 5.628], [4.166, 8.512, 5.723], [6.044, 2.711, 4.779], [5.185, 7.74, 0.434], [10.29, 5.497, 2.932], [1.808, 3.898, 7.72], [1.908, 3.635, 2.166], [4.27, 2.027, 2.188], [5.306, 5.703, 5.15], [3.9, 1.808, 9.344], [8.34, 4.1, 0.752], [3.327, 0.896, 6.842], [6.274, 2.181, 7.778], [8.485, 7.602, 3.803], [6.956, 9.742, 3.618], [7.449, 6.71, 1.399], [1.464, 0.375, 2.407], [1.432, 9.822, 5.035], [9.637, 6.457, 0.196], [5.466, 7.286, 7.883], [0.59, 7.886, 3.383], [2.236, 9.049, 7.303], [3.665, 0.59, 4.329], [5.786, 0.393, 5.737], [0.871, 1.108, 7.45], [1.116, 1.095, 9.861], [9.187, 2.418, 5.99], [5.977, 4.867, 0.26], [3.138, 6.186, 7.136], [8.953, 10.225, 9.583], [8.799, 9.22, 1.593], [0.881, 2.225, 4.555], [6.297, 4.542, 2.699], [6.193, 2.31, 0.005]]}}, "run_times": ["melt and quench on the learned potential PET-MAD-S 1.6, 6 runs (97 to 102 atoms): 4,659 to 7,549 s each on 4 vCPUs (AMD EPYC, Intel Xeon).", "r²SCAN+rVV10 relaxation in VASP, 6 runs (97 to 102 atoms): 228 to 527 s each on 16 vCPUs (AMD EPYC, Intel Xeon).", "r²SCAN response to a field in VASP, 4 runs (97 to 102 atoms): 668 to 1,150 s each on 16 vCPUs (AMD EPYC, Intel Xeon).", "r²SCAN+rVV10 force constants in VASP, 4 runs (97 to 102 atoms): 472 to 874 s each on 16 vCPUs (AMD EPYC).", "r²SCAN+rVV10 elastic constants in VASP, 6 runs (97 to 102 atoms): 650 to 1,398 s each on 16 vCPUs (AMD EPYC, Intel Xeon).", "HSE06 levels in VASP, 4 runs (97 to 102 atoms): 147 to 230 s each on 16 vCPUs (AMD EPYC, Intel Xeon).", "r²SCAN optical spectrum in VASP, 4 runs (97 to 102 atoms): 400 to 492 s each on 16 vCPUs (AMD EPYC, Intel Xeon)."]}